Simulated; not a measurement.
{"formula": "Sr4Hf3SnO12", "space_group": "P-1", "property": "point defect", "of": {"defect": "interstitial H"}, "method": {"name": "HSE06 supercell at one k-point, with the atoms held where r²SCAN left them after a search in PBEsol, and corrected for its size", "program": "VASP 6.6.1, with our DFT code for the band gap and the permittivities, and pydefect 0.10.1 for the correction", "known_error": "Hydrogen's levels were 0.09 eV from measured ones on average in eight semiconductors, though in wide gaps it came out deep where a shallow state is also seen."}, "notes": ["Charges from +1 to −1 were calculated, in a supercell of 80 atoms whose images lie 11.5 Å apart. There, at one mean-value k-point, away from Γ, VASP relaxed eleven defect structures with PBEsol, and then, with r²SCAN, the best at each charge that the defect held. A relaxation stops, often at its first step in the second functional, once it is predicted to gain under 4 meV more in the first or 8 meV in the second, and that gain is counted. One that runs out of steps may have up to 50 meV left. The size correction (after Kumagai and Oba) uses a static permittivity of 23 to 28 by axis.", "VASP then ran HSE06 on four of the defect's structures and on the perfect cell, with the atoms held. Those are the states that were stable in r²SCAN or might become so, and the hybrid hasn't tested any other charge. The valence-band top is the perfect cell's highest level, moved by r²SCAN's step from its k-point to the true top, and the gap of 5.9 eV is HSE06's by our DFT code. These values leave out spin–orbit coupling, which hardly changes the ground state's gap.", "Only its likeliest places were calculated, so a lower one may have been missed. Only the nearest neighbours are listed, so longer bonds may be left out.", "The remaining notes are on the crystal's structure and ground state.", "The gap in r²SCAN is typically 20 to 30% too narrow, by our tests."], "caution": "Some of these results are doubtful; see the notes after them.", "values": {"host_band_gap_eV": 5.93, "stable_charges": [1, -1], "transition_levels": [{"charges": "+1/-1", "above_valence_band_eV": 4.25, "below_conduction_band_eV": 1.67}]}, "structure": {"cell": {"a": 5.757, "b": 5.779, "c": 8.146, "alpha": 90.03, "beta": 90.02, "gamma": 90.03}, "sites": [["Sr", "2i", 0.0061, 0.5249, 0.2511], ["Sr", "2i", 0.4955, 0.0256, 0.2514], ["Hf", "1a", 0, 0, 0], ["Hf", "1b", 0, 0, 0.5], ["Hf", "1e", 0.5, 0.5, 0], ["Sn", "1h", 0.5, 0.5, 0.5], ["O", "2i", 0.0668, 0.0145, 0.7498], ["O", "2i", 0.215, 0.285, 0.035], ["O", "2i", 0.2227, 0.2787, 0.4638], ["O", "2i", 0.2792, 0.7775, 0.4647], ["O", "2i", 0.2851, 0.7848, 0.0346], ["O", "2i", 0.4323, 0.5134, 0.749]], "relaxed_in": "r²SCAN", "starting_structure": "a guess, made by putting other elements into another crystal's structure, and relaxing or resizing it with learned potentials"}, "ground_state": {"method": "r²SCAN", "program": "our DFT code", "energy_above_hull_meV_per_atom": 0, "magnetic_order": "none"}, "notes_on_the_results": {"notes": ["As the Fermi level rises through the gap, the defect's charge goes from +1 to −1. (+1/−1) lies 4.25 eV above the valence-band top and 1.67 eV below the conduction-band bottom. It takes more than one electron at once (negative U), and there the charge 0 lies 1.01 eV higher.", "Counting from the valence-band top, the study from r²SCAN's energies, in the same gap, has (+1/−1) at 4.16 eV.", "At a charge of +1, it has 1 O at 0.99 Å. At a charge of −1, it has 2 Hf at 2.12 to 2.15 Å, 3 O at 2.17 to 2.31 Å and 2 Sr at 2.32 to 2.44 Å, and one O atom has moved 0.7 Å away from it.", "HSE06 often makes so wide a gap too narrow, by a few tenths of an eV or, in the widest, by over 2 eV, so levels may lie further from one edge or both than is given, and one just inside the true gap may be missed."]}, "run_times": {"this_property": ["Our DFT code, r²SCAN single point (20 atoms, 36 k-points): 15 s on 4 vCPUs (Intel Xeon).", "Our DFT code, HSE06 single point with band energies (20 atoms, 24 k-points, bands at 2 k-points): 1.9 min on 16 vCPUs (AMD EPYC).", "Our DFT code, r²SCAN single point with band energies (20 atoms, 64 k-points, bands at 4 k-points): 11 s on 16 vCPUs (AMD EPYC).", "Our DFT code, r²SCAN DFPT Γ-point phonons, permittivity and Born charges with their ground state (20 atoms, 36 k-points, further k-points of its own for the field's response): 65 s on 16 vCPUs (AMD EPYC).", "pydefect, finite-size charge corrections, 18 runs: 2 to 3 s each on 4 vCPUs (AMD EPYC), summing to 45 s.", "Its runs, timed or not, include those on the perfect crystal, and the semilocal search for the defect's structures."]}}